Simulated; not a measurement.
{"formula": "Ca4Se3S", "space_group": "P2/c", "property": "lattice thermal conductivity", "of": {"temperature_K": 600}, "method": {"name": "the phonons' Boltzmann equation with three-phonon, four-phonon and isotope scattering, and wave-like tunnelling between branches, on forces from r²SCAN+rVV10", "program": "The DFT code, phono3py 4.13 and FourPhonon 1.3, with our own scripts for the force constants", "known_error": "In our test of r²SCAN near 300 K on 44 crystals that are bonded in three dimensions, it lay typically 13% above single crystals' measured values and 50% above polycrystals', and one in ten was off by a factor of 2."}, "notes": ["Se and S are ordered here on sites with like surroundings, over which a real sample may mix them at random. The conductivity is the ordered model's. Scattering by disorder is left out, so the disordered alloy's may be several times lower, above all where it mixes unlike masses.", "The conductivity is a mean over directions, for the perfect lattice as it is at 0 K, whether or not that survives to this temperature.", "The force constants were fitted to the forces in 86 randomly displaced supercells, with Born charges found by perturbation theory with r²SCAN.", "The strongest bonds set the cubic forces' share, which says little of a loosely held atom.", "The carriers' medians are weighted by the heat that each mode carries, and that of the free path needn't be the product of the other two. These medians follow whichever modes still carry the heat, so more scattering can raise them.", "Branches are counted from the lowest at each wavevector.", "The phonons' mesh has 567 wavevectors, and a listed mode's share of the heat is that of all its equivalent wavevectors together. The modes nearest Γ also stand for the longer waves that the mesh misses, so their shares, and those of the lowest frequencies, depend on the mesh.", "Tunnelling between branches is in the conductivity, and is left out of the shares of the heat and of the medians.", "This cell is nearly made up of copies of a smaller one, whose branches it folds together, so tunnelling's share isn't settled. In our test, on structures that a learned potential relaxed and with its forces, practically pure MgO, Si and AlN in cells of 16 to 64 atoms got 11 to 25% less conductivity than in their own cells, and up to 22% of it counted as tunnelling, against under 1%.", "An element's sites are numbered in the order in which the structure lists them.", "Wavevectors q are in the reciprocal axes of the conventional cell.", "The remaining notes are on the crystal's structure and ground state.", "The gap in r²SCAN+rVV10 is typically 20 to 30% too narrow, by our tests."], "values": {"conductivity_W_per_m_K": 4.5, "conductivity_by_axis_W_per_m_K": {"a": 4.5, "b": 4.4, "c": 4.7}, "principal_conductivities_W_per_m_K": [4.2, 4.4, 4.8], "isotopically_pure_conductivity_W_per_m_K": 4.5, "conductivity_in_100_nm_grains_W_per_m_K": 3.1, "conductivity_by_axis_within_one_100_nm_grain_W_per_m_K": {"a": 3.1, "b": 3.0, "c": 3.2}, "frequency_below_which_heat_is_carried_in_100_nm_grains_cm-1": {"50%": 79, "90%": 136}, "percent_of_heat_by_the_lowest_three_branches_in_100_nm_grains": 57, "lattice_thermal_diffusivity_mm2_per_s": 2.7, "isochoric_heat_capacity_MJ_per_m3_K": 1.63, "heat_carriers": {"median_free_path_nm": 27, "median_speed_km_per_s": 2.7, "median_lifetime_ps": 10, "percent_of_heat_capacity_that_carries_half_the_heat": 1.4}, "frequency_below_which_heat_is_carried_cm-1": {"50%": 61, "90%": 121}, "percent_of_heat_by_frequency_cm-1": {"0 to 20": 12, "20 to 40": 21, "40 to 60": 16, "60 to 80": 17, "80 to 100": 15, "100 to 120": 9, "120 to 140": 4, "140 to 160": 2, "over 160": 4}, "percent_of_heat_by_branch": {"1": 37, "2": 16, "3": 18, "4": 5, "5": 4, "6": 2, "7 to 48": 18}, "modes_that_carry_the_most_heat": [{"branch": 1, "at": "q = (0, 1/7, 0)", "equivalent_wavevectors": 2, "frequency_cm-1": 17, "speed_km_per_s": 2.9, "lifetime_ps": 300, "percent_of_heat": 4.5}, {"branch": 1, "at": "q = (1/9, 0, −1/9)", "equivalent_wavevectors": 2, "frequency_cm-1": 18, "speed_km_per_s": 2.8, "lifetime_ps": 260, "percent_of_heat": 3.4}, {"branch": 2, "at": "q = (1/9, 0, −1/9)", "equivalent_wavevectors": 2, "frequency_cm-1": 18, "speed_km_per_s": 2.8, "lifetime_ps": 260, "percent_of_heat": 3.3}, {"branch": 3, "at": "q = (1/9, 0, 0)", "equivalent_wavevectors": 2, "frequency_cm-1": 29, "speed_km_per_s": 5.2, "lifetime_ps": 58, "percent_of_heat": 2.4}, {"branch": 3, "at": "q = (0, 0, 1/9)", "equivalent_wavevectors": 2, "frequency_cm-1": 28, "speed_km_per_s": 5.2, "lifetime_ps": 56, "percent_of_heat": 2.3}, {"branch": 1, "at": "q = (1/9, 1/7, 0)", "equivalent_wavevectors": 4, "frequency_cm-1": 23, "speed_km_per_s": 3.0, "lifetime_ps": 75, "percent_of_heat": 1.9}, {"branch": 1, "at": "q = (0, 1/7, 1/9)", "equivalent_wavevectors": 4, "frequency_cm-1": 23, "speed_km_per_s": 3.0, "lifetime_ps": 74, "percent_of_heat": 1.8}, {"branch": 1, "at": "q = (1/9, 1/7, 1/9)", "equivalent_wavevectors": 4, "frequency_cm-1": 30, "speed_km_per_s": 2.7, "lifetime_ps": 96, "percent_of_heat": 1.6}], "heat_capacity_weighted_anharmonic_linewidth_percent_of_frequency": 2.2, "that_linewidth_without_four_phonon_scattering_percent": 1.2, "cubic_forces_at_classical_thermal_displacements_percent_of_harmonic": 25, "four_phonon_percent_of_heat_carrying_phonons_scattering": 12, "tunnelling_percent_of_conductivity": null}, "structure": {"cell": {"a": 7.165, "b": 8.275, "c": 7.164, "beta": 109.47}, "sites": [["Ca", "4g", 0.2518, 0.129, 0.0043], ["Ca", "4g", 0.2572, 0.3789, 0.4986], ["Se", "2e", 0, 0.1258, 0.25], ["Se", "2e", 0, 0.6243, 0.25], ["Se", "2f", 0.5, 0.8742, 0.25], ["S", "2f", 0.5, 0.3762, 0.25]], "relaxed_in": "r²SCAN+rVV10", "starting_structure": "a calculated one from the Alexandria database"}, "ground_state": {"method": "r²SCAN+rVV10", "program": "dft", "energy_above_hull_meV_per_atom": 6, "magnetic_order": "none"}, "notes_on_the_results": {"notes": ["The direction of the lowest principal value lies 29° from the normal to b and c.", "The conductivity would be 16% higher without four-phonon scattering, and unchanged in the relaxation-time approximation.", "Our own correction for the longest sound waves, which phono3py's mesh samples poorly, gives 10% of the conductivity.", "The grains' walls are taken to scatter every phonon. The conductivity in grains includes 0.42 W/(m K) of tunnelling, which was calculated again with the walls' scattering added to the modes' widths. The values by axis within one grain include tunnelling.", "Tunnelling isn't calculated again for the mean values without four-phonon scattering and with one isotope of each element, but is held at 0.41 W/(m K).", "By the fitted force constants, the lowest optical mode at Γ is 91 cm⁻¹, with 67% of its kinetic energy on Se (26% on Se3 and 21% on Se2) and 30% on Ca (16% on Ca1 and 14% on Ca2); and the lowest mode of the waves that double the cell, at q = (0, 1/2, 0), is 55 cm⁻¹, with 66% of its kinetic energy on Se (31% on Se3 and 30% on Se1) and 32% on Ca (28% on Ca1). A mode can be low because its atoms are heavy, so these shares needn't show which atom is held most loosely.", "A separate calculation of its harmonic spectrum, by frozen waves, found no imaginary mode at its own wavevectors."]}, "run_times": {"this_property": ["Drawing of randomly displaced supercells: 1 s on 4 vCPUs (AMD EPYC).", "r²SCAN+rVV10 single point, 90 runs: from 6 s (48 atoms, 4 k-points) to 54 s (80 atoms, 4 k-points) on 16 vCPUs, summing to 34 min.", "r²SCAN DFPT permittivity and Born charges with their ground state (16 atoms, 40 k-points, further k-points of its own for the field's response): 85 s on 16 vCPUs (Intel Xeon).", "phono3py and FourPhonon, phonon Boltzmann transport with three-phonon scattering and randomly sampled four-phonon processes, after a fit of force constants to given forces (16 atoms, 567 three-phonon q-points): 6.7 min on 16 vCPUs (Intel Xeon).", "Together these used 11 vCPU-hours."]}}